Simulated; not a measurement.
{"step": "Al(dmap)(CH3)* → Al(dmap)* + CH3*", "abbreviations": {"dmap": "1-dimethylamino-2-propoxide, C5H12NO"}, "face": "θ-CuAl₂(101)", "about": "Part of a network of reactions for the thermal atomic layer deposition of CuAl2 on itself. The slab was cut from the crystal at rev-vdW-DF2's lattice (a = 6.044, c = 4.870 Å), and is 6.3 Å thick, with its lowest 42% of atoms held and Al and Cu outermost. In rev-vdW-DF2 its surface energy is 20% above that of the lowest face that was tried, (001), at chemical potentials midway between those of the film's equilibria with its two neighbouring solids. In rev-vdW-DF2's tests of this slab with Cl, CO and an adatom, a finer k-mesh than the energies' moved an energy of adsorption by up to 0.03 eV (2.5%), a wider cell (where the site was the same) by 0.01 eV (1.1%), and more held layers by 0.11 eV (10.4%), where the percentages are of those energies' mean size. By rev-vdW-DF2's static energies this ending would take up more Al even at the film's Al-poor limit, so a lone fragment here binds to a face that would probably be partly covered. The film is taken to be this form of the crystal, though it may grow in another, or be amorphous.", "method": "Plane-wave PAW DFT in our DFT code. rev-vdW-DF2 made the structures and vibrations, from starts that learned potentials proposed, and r²SCAN+rVV10, optB88-vdW and RPBE are single points on those structures. optB88-vdW is close kin to rev-vdW-DF2, so their agreement shows little, and RPBE has no dispersion, so it binds large fragments too weakly. A star marks what is adsorbed. Each fragment is alone in its cell on a clean face, where a film that grows is crowded and rough. Energies are electronic, with no zero-point energy unless they say so. The slab is Al48Cu24, with its lowest 30 atoms held, in a cell of 1.41 nm² by 25 Å, with a dipole correction. Its k-mesh is 2×2 shifted for structures and 3×3 shifted for energies, which are extrapolated from a Gaussian smearing of 0.2 eV. Each energy had a search for lower electronic states. rev-vdW-DF2's also tested for a magnet, and the other methods have spin only where it found one. Wavenumbers are with the slab held still, so by the reduced mass the stretch of a bond to one of its atoms is too low, by up to about half where that atom is much the lighter. Reactants and products are each at their lowest found, and apart, from runs that aren't among those timed here. Atoms count as bonded within 1.22 times the sum of their covalent radii plus 0.1 Å, and hollows of different stacking aren't told apart.", "search": "The learned potential PET-MAD began 18 scans and 40 guesses with the bonds half made, and refined the lowest, which it also tried at 24 other places. Another learned potential climbed from 32 copies of the lowest tops. DFT tried 4 of the lowest paths, and a lower one may exist. Moves between sites and conformers are taken to be faster than the step. One calculator jumped between all these structures, which is the likely cause of any warning on its trajectory's energy.", "known_errors": ["Against 15 barriers of small molecules on Ru, Rh, Ir and NiAl, derived from measurements (three are those of functionals that match molecular beams, one of them RPBE), the mean absolute error was 0.41 eV (46% of the mean size) in rev-vdW-DF2, 0.50 (55%) in r²SCAN+rVV10, 0.35 (39%) in optB88-vdW and 0.16 (18%) in RPBE. On average rev-vdW-DF2 put the 7 from the gas 0.56 eV (77%) too low, the 5 splittings on the surface 0.29 eV (31%) too low and the 3 recombinations 0.28 eV (22%) too high. In rev-vdW-DF2, 29 differences between them of over 0.2 eV (0.87 on average) were 58% off, and 86% had the right sign. So rev-vdW-DF2 missed our pass mark (0.2 eV and 25%, with differences under 50% off and 85% right in sign). RPBE met it. Trends between faces are barely tested. No measured case had a halogen, a precursor or a large ligand, or was on Mo or a silicide.", "In all 26 whole reactions that were checked against tabulated enthalpies (of metal halides, carbonyls and RuO₄), all four methods put the way from the gaseous precursor to the film too far uphill, by a mean 1.6 to 1.9 eV a molecule (47% to 57% of the mean size). Their spread doesn't show this error, and how it's shared among the steps is unknown.", "A random 162 steps were searched again on PET-MAD alone, about three times as hard and from another seed. In rev-vdW-DF2 its top was over 0.1 eV lower (about 14% of a typical barrier) in 24, and that much higher in 11. Only 10 of the lower ones were converged saddles that lead to the products, and those were at most 0.5 eV lower.", "As a test of the program alone, VASP made r²SCAN+rVV10 single points on the same structures for 1099 steps of smaller fragments without spin. Its barriers differed from our DFT code's by a mean 0.004 eV (0.6% of their mean size), and by at most 0.03."], "outcome": "The top is a saddle that was converged on DFT's forces, with a negative curvature along its mode. DFT relaxations from its two sides gave the structures before and after it. Those could stop at 0.05 eV/Å, so either may be a shelf and no true minimum.", "top_above_the_reactants_eV": {"rev-vdW-DF2": 0.95, "r²SCAN+rVV10": 1.08, "optB88-vdW": 1.02, "RPBE": 1.13, "range": "0.18 eV, 17% of their mean size (0.13 eV without RPBE)"}, "reaction_energy_eV": {"rev-vdW-DF2": 0.19, "r²SCAN+rVV10": 0.13, "optB88-vdW": 0.29, "RPBE": 0.19, "range": "0.16 eV, 80% of their mean size (0.16 eV without RPBE)", "signs": "agree"}, "rates": {"about": "By transition-state theory, at kT/h over the highest in free energy of the top and the two sides, with no tunnelling, diffusion or count of equivalent paths. Where two fragments meet, a constant is per site, and is to be multiplied by both coverages. The adsorbate's atoms vibrate harmonically on a rigid slab, with imaginary modes and those under 50 cm⁻¹ raised to that, which understates the entropy of what is loosely bound.", "°C": [200, 300, 400], "forward": {"rev-vdW-DF2_zero_point_change_to_the_top_eV": -0.03, "rev-vdW-DF2_prefactor_over_the_top_at_300_°C_per_s": "1.1e+12", "log10_rate_constant_per_s": {"rev-vdW-DF2": [2.1, 3.9, 5.1], "r²SCAN+rVV10": [0.8, 2.8, 4.2], "optB88-vdW": [1.4, 3.3, 4.6], "RPBE": [0.3, 2.3, 3.8], "range": [1.8, 1.6, 1.3], "range_without_RPBE": [1.3, 1.1, 0.9]}}, "backward": {"rev-vdW-DF2_zero_point_change_to_the_top_eV": 0.0, "rev-vdW-DF2_prefactor_over_the_top_at_300_°C_per_s": "5.5e+11", "log10_rate_constant_per_s": {"rev-vdW-DF2": [3.7, 5.1, 6.1], "r²SCAN+rVV10": [1.7, 3.5, 4.7], "optB88-vdW": [4.0, 5.4, 6.3], "RPBE": [1.7, 3.5, 4.7], "range": [2.3, 1.9, 1.6], "range_without_RPBE": [2.3, 1.9, 1.6]}}}, "in_rev-vdW-DF2": {"apart": {"Al(dmap)(CH3)*": "Al to 1 Al and 1 Cu; O to 1 Al", "Al(dmap)*": "Al to 4 Al and 1 Cu; O to 1 Al", "CH3*": "C to 1 Al"}, "along_the_path": {"before": {"eV_against_the_top_on_the_structures_mesh": -0.63, "parting_Al1–C2_Å": 1.99, "bonded": "Al to 1 Al and 1 Cu; O to 1 Al"}, "top": {"eV_against_the_top_on_the_structures_mesh": 0.0, "parting_Al1–C2_Å": 2.6, "bonded": "Al to 4 Al and 1 Cu; C to 1 Al; O to 1 Al"}, "after": {"eV_against_the_top_on_the_structures_mesh": -0.17, "parting_Al1–C2_Å": 3.62, "bonded": "Al to 5 Al and 1 Cu; C to 1 Al; O to 1 Al"}}, "at_the_top": {"bonds_to_the_slab_Å": {"Al1–Cu(s)": [2.52], "Al1–Al(s)": [2.68, 2.76, 2.92, 3.13], "C2–Al(s)": [2.1], "O12–Al(s)": [1.92]}, "own_bonds_Å": {"C6–C10": 1.52, "Al1–O12": 1.86, "C10–O12": 1.45, "C10–C13": 1.54, "Al1–N16": 2.14, "C13–N16": 1.49, "N16–C17": 1.49, "N16–C21": 1.48}, "bader_charge_e": -0.45, "bader_charges_e": {"Al1": 1.33, "C2": -0.76, "C6": 0.02, "C10": 0.44, "O12": -1.44, "C13": 0.27, "N16": -1.1, "C17": 0.28, "C21": 0.3}, "work_function_eV": {"clean": 4.6, "with_it": 3.07}, "d_band_centre_of_the_bonded_atoms_when_clean_eV": -3.3, "largest_move_of_a_slab_atom_Å": 0.49, "wavenumbers_cm-1": "135i 59 67 76 123 139 146 152 162 196 202 224 244 256 279 304 328 345 382 393 425 452 470 484 542 656 657 784 831 902 916 965 1000 1032 1071 1081 1107 1138 1159 1174 1222 1265 1309 1346 1353 1368 1369 1383 1393 1411 1428 1429 1433 1440 1442 1455 1461 2827 2882 2917 2921 2928 2938 2944 2968 2998 3005 3017 3022 3027 3029 3087", "structure_Å": "Al1 0.00 0.00 1.14; C2 -2.06 1.40 1.87; H3 -2.76 2.26 1.85; H4 -1.22 1.79 2.48; H5 -2.58 0.58 2.39; C6 -1.84 -2.68 3.47; H7 -2.66 -3.16 2.92; H8 -1.51 -3.38 4.26; H9 -2.23 -1.77 3.94; C10 -0.68 -2.41 2.52; H11 -0.43 -3.36 2.01; O12 -1.09 -1.47 1.49; C13 0.63 -1.88 3.13; H14 1.46 -2.22 2.49; H15 0.79 -2.27 4.15; N16 0.69 -0.39 3.13; C17 2.10 0.05 3.32; H18 2.72 -0.36 2.51; H19 2.15 1.14 3.28; H20 2.48 -0.30 4.29; C21 -0.12 0.18 4.24; H22 0.01 1.27 4.26; H23 -1.18 -0.05 4.10; H24 0.23 -0.24 5.20; Al(s) -0.08 -0.08 -1.78; Al(s) -1.97 1.36 -0.23; Cu(s) 2.08 -0.27 -0.26; Al(s) -2.13 -1.96 -0.04; Al(s) 1.07 2.13 -0.10"}}, "run_times": ["a search for a fragment's poses with the learned potential PET-MAD (96 atoms): 591 s on 16 vCPUs (AMD EPYC).", "a search for a step's saddles with the learned potential PET-MAD (96 atoms): 1,756 s on 16 vCPUs (AMD EPYC).", "rev-vdW-DF2 search for a saddle and its ends in our DFT code, with the learned potential PET-MAD choosing the steps, 2 runs (96 atoms): 464 to 1,944 s each on 16 vCPUs (AMD EPYC, Intel Xeon).", "rev-vdW-DF2 relaxation of a slab in our DFT code (72 atoms): 53 s on 16 vCPUs (Intel Xeon).", "rev-vdW-DF2 single point on a slab in our DFT code, with a search for lower electronic states, 3 runs (72 to 96 atoms): 18 to 489 s each on 16 vCPUs (AMD EPYC, Intel Xeon).", "r²SCAN+rVV10 single point on a slab in our DFT code, with a search for lower electronic states, 2 runs (72 to 96 atoms): 145 to 322 s each on 16 vCPUs (AMD EPYC, Intel Xeon).", "optB88-vdW single point on a slab in our DFT code, with a search for lower electronic states, 2 runs (72 to 96 atoms): 32 to 58 s each on 16 vCPUs (AMD EPYC, Intel Xeon).", "RPBE single point on a slab in our DFT code, with a search for lower electronic states, 2 runs (72 to 96 atoms): 27 to 66 s each on 16 vCPUs (AMD EPYC, Intel Xeon).", "searches for saddles and their ends with a learned potential, and not DFT (96 atoms): 32 s on one shared H100.", "rev-vdW-DF2 force constants of an adsorbate by finite differences in our DFT code, 4 runs (96 atoms): 514 to 1,264 s each on 16 vCPUs (AMD EPYC, Intel Xeon)."]}